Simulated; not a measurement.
{"formula": "LaRuGa4", "space_group": "Pmma", "property": "orbital make-up of the electronic states", "method": {"name": "r²SCAN, with Löwdin's projections of the states", "program": "our DFT code", "known_error": "In our tests on 61 crystals, our DFT code and VASP agreed within 0.05 eV on a centre and 1 point on a share nine times in ten, but another choice of orbitals often changes a share by 10 to 60% of itself, and typically moves a centre by 0.1 eV, or by 0.3 for an early metal's d and 0.7 for a metal's p."}, "notes": ["Our DFT code projects the states on free atoms' orbitals, made orthogonal by Löwdin's method, and our own script averages over energy, so counts and shares are approximate.", "A shell's centre is the mean energy of the middle 80% of its filled states, over all its element's atoms, and its marks are the means around their 10% and 90% points. Its count includes its share of the bonds, so a formally empty shell has one too.", "Energies are from the Fermi level, and states are counted down to −12 eV, or −17 for La 5d, Ga 4s and Ga 4p. A shell may have gaps between its marks, so its centre is a mean and needn't be a level. Weight in a distant band can pull a mark far out, and the centre too.", "Densities of states are of both spins, and are converged to about 5%, except beside narrow peaks and in dips. Those at the Fermi level are averaged over about 0.1 eV, so beside a steep edge they take in its tail.", "The rest of the states lies in shells that aren't named, such as most elements' outer s, or in no orbital, as between the atoms. Most metals' empty p shells aren't projected on, so their neighbours' counts and shares take in part of that weight.", "The d shell of La is wide enough to take in part of the neighbours' states, so its weight in the filled states and at the Fermi level can be too high.", "The f shell of La is empty in the free atom, so its count is mixed in from other states, and its weight in the filled states and at the Fermi level depends much on the projection."], "values": {"filled_shells": {"La 5d": {"electrons_per_atom": 2.2, "centre_eV": -2.46, "lower_mark_eV": -6.7, "upper_mark_eV": -0.4}, "La 4f": {"electrons_per_atom": 0.2, "centre_eV": -1.32, "lower_mark_eV": -4.3, "upper_mark_eV": -0.2}, "Ru 4d": {"electrons_per_atom": 7.5, "centre_eV": -2.34, "lower_mark_eV": -4.7, "upper_mark_eV": -0.7}, "Ga 4s": {"electrons_per_atom": 1.1, "centre_eV": -6.29, "lower_mark_eV": -9.3, "upper_mark_eV": -2.8}, "Ga 4p": {"electrons_per_atom": 2.0, "centre_eV": -3.18, "lower_mark_eV": -8.0, "upper_mark_eV": -0.6}}, "states_at_the_fermi_level_per_eV_per_atom": 0.38, "mean_states_per_eV_per_atom_in_ranges_from_the_fermi_level": {"−1.5 to 0 eV": 0.6, "−0.3 to 0 eV": 0.49, "0 to 0.3 eV": 0.29, "0 to 1.5 eV": 0.35}, "shares_at_the_fermi_level_percent": {"Ga 4p": 46, "Ru 4d": 25, "La 5d": 17, "Ga 4s": 4, "La 4f": 4, "the rest": 4}, "states_at_the_fermi_level_per_eV_per_atom_of_its_element": {"La 5d": 0.38, "La 4f": 0.096, "Ru 4d": 0.56, "Ga 4s": 0.025, "Ga 4p": 0.26}}, "structure": {"cell": {"a": 7.712, "b": 4.173, "c": 7.083}, "sites": [["La", "2e", 0.25, 0, 0.371], ["Ru", "2e", 0.25, 0, 0.8051], ["Ga", "2a", 0, 0, 0], ["Ga", "2f", 0.25, 0.5, 0.0406], ["Ga", "4j", 0.0688, 0.5, 0.6903]], "relaxed_in": "r²SCAN", "starting_structure": "a calculated one from the Alexandria database"}, "ground_state": {"method": "r²SCAN", "program": "our DFT code", "energy_above_hull_meV_per_atom": 48, "magnetic_order": "none"}, "notes_on_the_results": {"notes": ["Within 1.5 eV of the Fermi level the density of states, per eV and atom and averaged over about 0.1 eV, is highest (0.77) at −1.45 eV. Within 1.5 eV of the Fermi level it is lowest (0.19) at +0.50 eV."]}, "run_times": {"this_property": ["Our DFT code, r²SCAN single point with density of states (12 atoms, 225 k-points, 1,440-point k-mesh for the density of states): 47 s on 16 vCPUs (AMD EPYC)."]}}